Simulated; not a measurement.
{"property": "capture of carriers at a defect's level", "host": "rutile SnO₂", "formula": "SnO2", "space_group": "P4_2/mnm", "defect": "Co on a site of Sn", "symbol": "Co_Sn", "level": "(0/-1)", "method": "Every value is calculated by DFT, and not measured, in our plane-wave PAW DFT code. Each is under its method's name: the screened hybrid HSE06; DD-r²SCAN, which is r²SCAN with a share of 1/ε∞ = 0.243 of unscreened exact exchange; the middle-range hybrid HISS; or plain r²SCAN, whose gap is too narrow. The cell has 120 sites, on r²SCAN's lattice, with one mean-value k-point and smooth cutoffs centred on 510 eV (HSE06 and HISS) and 540 eV (DD-r²SCAN and r²SCAN). Each charge's start came from a search of many sites, shapes and spins in r²SCAN and HSE06. HSE06 relaxed those starts. To find two states that a downhill path joins, one charge's structure is then given the other charge and relaxed. Each method relaxed both states at those spins, and followed each along the line through the minima, with closed shells kept unpolarised. Lower electronic states were searched for at both minima's structures, and not at the other points. The points take a looser SCF tolerance than the default, which moved a test's energy by under 0.2 meV. Where the carrier leaves its orbital on the defect, the difference of the two curves is extended as a straight line. Levels have Kumagai and Oba's correction (Phys. Rev. B 89, 195205), and count from that method's own band edges. The ions beyond the cell are added, as a second vibration that a point charge displaces, to the relaxation energies, Huang–Rhys factors, light, barriers and cross-sections. Cross-sections follow Alkauskas, Yan and Van de Walle (Phys. Rev. B 90, 075202), on each method's anharmonic curves. All take HSE06's electron–phonon coupling with the bands within 26 meV of the edge, uncorrected for the cell's charge, and a point charge's Sommerfeld factor at HSE06's harmonic mean mass. That analysis is by our own code. There is no spin–orbit coupling, dispersion term, vibrational entropy or narrowing of the gap by vibrations.", "lab_check": {"result": "This kind missed most of the marks that were set before it was compared with measurements. Only its levels passed. The figures are HSE06's, mostly for Si, Ge and GaN, and no gate oxide or silicon nitride was checked.", "levels": "Passed in HSE06 and DD-r²SCAN, and missed in the other two. 55 of 57 were found, and missed by 0.13 eV on average (10% of the gap), and by up to 0.67. DD-r²SCAN's missed by 0.13, HISS's by 0.18 and r²SCAN's by 0.28. Differences within a host missed by 0.14 eV, which is 90% of their mean size, though those over 0.2 eV had the right sign in 93% of pairs. The only three in oxides (Ga₂O₃ and ZnO) were all about 0.4 eV too shallow (34 to 71% of their depth). HSE06's gaps of GaN and AlN are 8% too narrow, and the other hybrids' 5 to 16% too wide. Oxides' gaps may be further off.", "relaxation_energies": "Missed. 20 were too large by 0.17 eV on average (53% of the measured mean), as an offset and not a factor, and the other hybrids' were larger still. In GaN about 0.07 eV of that comes from how the measured ones are defined. Changes within a host were good to 28%, and those over 0.1 eV had the right sign in 96% of pairs. Ten phonon energies were 37% too low, largely as they leave out the ions beyond the cell.", "light": "Missed. All 16 energies were too low, by 0.45 eV on average (17%; DD-r²SCAN's missed by 12% and HISS's by 11%) and by up to 1.3 in ZnO, though changes over 0.2 eV within a host all had the right sign. Ten widths in GaN were within 11% on average, but their order was unreliable.", "cross_sections": "Missed badly. 30 of 44 got a value. The 16 that release under three times their relaxation energy were off by a median factor of 10, and by up to 10⁵. The other 14 were off by a median factor of about 6,000, and by up to 10¹⁰ or more, nearly all too low, as were all 7 at attractive centres.", "barriers": "Missed. The cross-sections' own had a value for only 11, which missed by 0.02 eV on average, or as much as their size. Of the 16 classical barriers on the curves, 8 were under 0.1 eV, and the rest were 0.12 to 2.3 eV. So a high barrier or a small cross-section here doesn't show that the real capture is slow."}, "known_error": "A random sample, of 69 levels of 25 defects, was repeated in HSE06 in a cell about twice as large, at one k-point. In gaps over 2 eV the levels moved by 0.3% of the gap on average, the relaxation energies by 1.5% of their mean and the barriers by 5% of theirs. In narrower gaps those were 1.3%, 7% and 27%, the last mostly in a few cases. Cross-sections typically moved under twofold, but at worst by over 10⁵ (in Ge). By the later, fuller set of those repeats, about one in nine distances between the minima, and one in seven Huang–Rhys factors, moved by 10% or more. Searching 26 crossings in all coordinates changed their barriers by about 20% of their mean, and lowered 5 by over 0.1 eV. In a small cell, VASP's HSE06 repeated 172 sums of the two relaxation energies to 0.3% of their mean in the wider gaps, and to 0.5% in the narrower. In one more it ended in another electronic state, and was 55% higher. A barrier that rests on an extended curve is rough. Searching 47 defects again, with three times the random moves, found a state that was over 0.1 eV lower at 5 of their 154 stable charges (3%), all in oxides.", "definitions": "Q is the mass-weighted distance along the straight line from the higher charge's minimum (x = 0) to the lower's (x = 1). A charge's relaxation energy is its energy at the other's structure above its own minimum. Its phonon energy is from the cell's curvature along Q about that minimum, and its Huang–Rhys factor counts the phonons in its relaxation. A barrier on the curves is the least classical energy at which the two states meet, with the carrier at its band's edge. Tunnelling or a crossing off the line can make a real activation energy far lower, and a repulsive centre's field adds to it. Marcus's is (released − λ)²/4λ, for the mean relaxation energy λ, where the two are within twofold. A capture is inverted if it releases more than the final charge's relaxation energy. Light's energies are vertical ones, between the level and that band's edge. They're given where they lie in the gap and both charges keep the carrier on the defect, and don't show that it glows. A width is at half height, for a Gaussian. It takes one vibration along the line for all those in the cell, and so is narrower than they would give wherever soft and stiff ones both take part. A cross-section is for direct capture by many phonons alone, into one final structure, and is the coefficient over √(3kT/m), with the density-of-states mass. It leaves out capture through excited or hydrogen-like states, other vibrations, Auger capture and light, so a real one can be far larger. The carrier is taken to be in its band, though many oxides trap holes by themselves. A host's atom between the sites, with an empty site beside it, has sometimes just swung aside by about 1 Å, with its bonds whole. A small v is a vacancy.", "notes_with_values_in_HSE06_unless_they_name_another_method": ["Some of these results are doubtful; see the notes after them."], "band_gap_eV": {"HSE06": 2.86, "DD-r²SCAN": 3.99, "HISS": 4.05, "r²SCAN": 1.78}, "level_above_valence_band_eV": {"HSE06": 0.82, "DD-r²SCAN": 1.0, "HISS": 0.95, "r²SCAN": 0.7}, "distance_between_the_minima_u½Å": {"HSE06": 1.64, "DD-r²SCAN": 1.5, "HISS": 1.63, "r²SCAN": 1.62}, "longest_move_of_an_atom_Å": {"HSE06": 0.13, "DD-r²SCAN": 0.11, "HISS": 0.13, "r²SCAN": 0.12}, "part_of_each_relaxation_energy_from_ions_beyond_the_cell_eV": 0.28, "states": [{"charge": 0, "net_spin_μB": 3, "structure_in_HSE06": "One Co lies on a 6-fold site of Sn, with 6 O at 1.91 to 2.04 Å.", "relaxation_energy_eV": {"HSE06": 0.77, "DD-r²SCAN": 0.71, "HISS": 0.81, "r²SCAN": 0.73}, "phonon_energy_meV": {"HSE06": 42, "DD-r²SCAN": 41, "HISS": 43, "r²SCAN": 40}, "Huang_Rhys_factor": {"HSE06": 15.0, "DD-r²SCAN": 14.0, "HISS": 16.0, "r²SCAN": 15.0}}, {"charge": -1, "net_spin_μB": 4, "structure_in_HSE06": "One Co lies on a 6-fold site of Sn, with 6 O at 2.01 to 2.03 Å.", "relaxation_energy_eV": {"HSE06": 0.97, "DD-r²SCAN": 0.89, "HISS": 1.04, "r²SCAN": 0.89}, "phonon_energy_meV": {"HSE06": 45, "DD-r²SCAN": 47, "HISS": 48, "r²SCAN": 43}, "Huang_Rhys_factor": {"HSE06": 19.0, "DD-r²SCAN": 17.0, "HISS": 20.0, "r²SCAN": 18.0}}], "electron_capture": {"reaction": "Co_Sn(0) + e⁻ → Co_Sn(-1)", "centre": "neutral", "energy_released_eV": {"HSE06": 2.04, "DD-r²SCAN": 2.99, "HISS": 3.1, "r²SCAN": 1.08}, "barrier_on_the_curves_eV": {"r²SCAN": 0.01}, "Marcus's_barrier_eV": {"HSE06": 0.39, "DD-r²SCAN": 1.51, "HISS": 1.28, "r²SCAN": 0.02}, "emitted_light_eV": {"HSE06": 1.07, "DD-r²SCAN": 2.1, "HISS": 2.06, "r²SCAN": 0.19}, "its_width_at_0_K_eV": {"HSE06": 0.58, "DD-r²SCAN": 0.56, "HISS": 0.61}, "absorbed_light_that_frees_the_carrier_eV": {"HSE06": 2.81, "DD-r²SCAN": 3.7, "HISS": 3.92}, "doubts_on_the_cross_section": "The coupling along the line is very weak, as it is where symmetry forbids it, so other vibrations, or a band just past the edge, may carry the capture.", "direct_multiphonon_cross_section_at_300_K_cm²": {"HSE06": 1.3e-22, "DD-r²SCAN": "under 1e-24", "HISS": "under 1e-24", "r²SCAN": 2e-20}, "in_HSE06": {"coupling_eV_per_u½Å": 0.0001, "coupling_taken_at": "Co_Sn(-1)", "Sommerfeld_factor_at_300_K": 1.0, "coefficient_at_300_K_cm³_per_s": 3.2e-15, "cross_section_cm²": {"150 K": 6.1e-23, "450 K": 2.9e-22}, "its_activation_energy_near_300_K_eV": 0.05}}, "hole_capture": {"reaction": "Co_Sn(-1) + h⁺ → Co_Sn(0)", "centre": "attractive", "energy_released_eV": {"HSE06": 0.82, "DD-r²SCAN": 1.0, "HISS": 0.95, "r²SCAN": 0.7}, "barrier_rests_on_an_extended_curve_in": "HSE06, DD-r²SCAN and HISS", "barrier_on_the_curves_eV": {"HSE06": 0.0, "DD-r²SCAN": 0.04, "HISS": 0.01, "r²SCAN": 0.0}, "Marcus's_barrier_eV": {"HSE06": 0.0, "DD-r²SCAN": 0.01, "HISS": 0.0, "r²SCAN": 0.0}, "emitted_light_eV": {"HSE06": 0.05, "DD-r²SCAN": 0.29, "HISS": 0.14}, "absorbed_light_that_frees_the_carrier_eV": {"HSE06": 1.79, "DD-r²SCAN": 1.89, "HISS": 1.99, "r²SCAN": 1.59}, "doubts_on_the_cross_section": "The coupling along the line is very weak, as it is where symmetry forbids it, so other vibrations, or a band just past the edge, may carry the capture. An attractive centre often captures much faster through its hydrogen-like states.", "direct_multiphonon_cross_section_at_300_K_cm²": {"HSE06": 1.1e-17, "DD-r²SCAN": 4.4e-18, "HISS": 9.2e-18, "r²SCAN": 1.1e-17}, "its_range_among_the_hybrids_in_decades": 0.4, "in_HSE06": {"coupling_eV_per_u½Å": 0.0003, "coupling_taken_at": "Co_Sn(0)", "Sommerfeld_factor_at_300_K": 17.0, "coefficient_at_300_K_cm³_per_s": 1.1e-10, "cross_section_cm²": {"150 K": 2.3e-17, "450 K": 6.6e-18}, "its_activation_energy_near_300_K_eV": -0.03}}, "agreement_between_methods": {"the_level_lies": {"in the gap's lower half": "HSE06, DD-r²SCAN, HISS and r²SCAN"}, "the_lower_barrier_on_the_curves_is": {"the hole's": "HSE06, DD-r²SCAN and HISS", "neither, within 0.05 eV or both too high": "r²SCAN"}, "the_electron's_capture_is": {"inverted": "HSE06, DD-r²SCAN, HISS and r²SCAN"}, "the_hole's_capture_is": {"inverted": "HSE06, DD-r²SCAN and HISS", "not inverted": "r²SCAN"}, "range_of_λ_among_the_hybrids_as_percent_of_its_mean": 15}, "atoms_in_HSE06": {"orbital_that_takes_the_carrier": "By Löwdin's projections at x = 0.5 and one k-point, which can make like atoms differ, it has 23% on Co1 (mostly d), 15% on O1 (mostly p), 15% on O2 (mostly p), 15% on O3 (mostly p) and 15% on O4 (mostly p), and 2% on the half of the atoms that is furthest from the defect.", "bonds_and_near_distances_that_change_most_Å_from_0_to_-1": ["O2–Co1 1.913 → 2.035", "O1–Co1 1.913 → 2.035", "O3–Co1 1.914 → 2.035", "O4–Co1 1.914 → 2.035", "Sn1–O1 2.112 → 2.028", "Sn2–O2 2.112 → 2.028"], "columns": "atom | place at x = 0, in Å from the defect's middle | move to x = 1, in Å | moments at x = 0 and 1, in μB | Bader charges likewise", "nearest_atoms": ["Co1 | 0.00 0.00 0.00 | 0.00 0.00 0.00 | 2.59 3.23 | 1.88 1.86", "O1 | 0.87 -0.87 -1.46 | 0.04 -0.04 -0.11 | 0.02 0.10 | -1.16 -1.28", "O2 | -0.87 0.87 1.46 | -0.04 0.04 0.11 | 0.02 0.10 | -1.16 -1.28", "O3 | -0.87 0.87 -1.46 | -0.04 0.04 -0.11 | 0.02 0.10 | -1.16 -1.28", "O4 | 0.87 -0.87 1.46 | 0.04 -0.04 0.11 | 0.02 0.10 | -1.16 -1.28", "O5 | -1.44 -1.44 0.00 | 0.02 0.02 0.00 | 0.14 0.12 | -1.25 -1.27", "O6 | 1.44 1.44 0.00 | -0.02 -0.02 0.00 | 0.14 0.12 | -1.25 -1.27", "Sn1 | 2.36 -2.37 -1.58 | -0.02 0.02 -0.02 | 0.00 0.01 | 2.62 2.62", "Sn2 | -2.36 2.37 1.58 | 0.02 -0.02 0.02 | 0.00 0.01 | 2.62 2.62"]}, "curves_in_HSE06": {"columns": "x | Q in u½Å | the cell's energy in eV above its own minimum, of Co_Sn(0) | of Co_Sn(-1). Brackets mark a point that the curve leaves out, as one charge's electrons are changing their state there or before it, and a dash one that wasn't obtained.", "points": ["-1.88 | -3.08 | 2.636 | –", "-1.44 | -2.36 | 1.431 | (4.300)", "-0.99 | -1.62 | 0.628 | 2.946", "-0.51 | -0.84 | 0.158 | 1.648", "0.00 | 0.00 | 0.000 | 0.694", "0.25 | 0.41 | 0.033 | 0.384", "0.50 | 0.82 | 0.130 | 0.168", "0.75 | 1.23 | 0.283 | 0.041", "1.00 | 1.64 | 0.488 | 0.000", "1.46 | 2.39 | (0.803) | 0.134", "1.97 | 3.23 | – | 0.592", "2.50 | 4.10 | – | 1.393", "3.07 | 5.03 | – | 2.594"]}, "host_crystal": {"primitive_cell_Å": ["0.0000 0.0000 3.2007", "4.7596 0.0000 0.0000", "0.0000 4.7596 0.0000"], "supercell_matrix": [[-2, 2, -1], [2, -1, -2], [-2, -2, 1]], "nearest_image_Å": 12.4, "means_over_directions_in_r²SCAN": {"optical_permittivity": 4.12, "static_permittivity": 11.2, "mean_longitudinal_optical_phonon_meV": 79}, "masses_of_one_band_and_valley_in_HSE06": {"electron": {"density_of_states": 0.23, "harmonic_mean": 0.23}, "hole": {"density_of_states": 1.4, "harmonic_mean": 1.4}}}, "notes_on_the_results": {"notes_with_values_in_HSE06_unless_they_name_another_method": ["This Co_Sn(0) lies 0.23 eV above the lowest that was found at that charge, which has a net spin of 1 μB against this one's 3. The level between the two charges' lowest states is at 1.05 eV from the valence band's edge.", "At its own structure Co_Sn(0) has a lower electronic state than the one whose values are given: by 0.02 eV in HSE06 (net spin 1 μB) and 0.20 eV in r²SCAN (net spin 1 μB).", "At the other charge's structure Co_Sn(0) has a lower electronic state than the one whose values are given: by 0.22 eV in r²SCAN (net spin 1 μB).", "At the other charge's structure Co_Sn(-1) has a lower electronic state than the one whose values are given: by 0.36 eV in r²SCAN (net spin 0 μB).", "One carrier changes the net spin by only 1 μB, so no single capture joins the two charges' lowest states."]}, "run_times": ["HSE06 relaxation and search for lower electronic states in our DFT code, 4 runs (120 atoms): 32 to 87 s each on one H100.", "HSE06 in our DFT code: both charges' relaxations, the points of both curves, and the searches for lower electronic states (120 atoms): 269 s on one H100.", "HSE06 relaxation of the perfect supercell, and band edges in the primitive cell, in our DFT code (120 atoms): 16 s on one H200.", "HSE06 electron–phonon couplings with the band edges in our DFT code (120 atoms): 138 s on one H100.", "DD-r²SCAN in our DFT code: both charges' relaxations, the points of both curves, and the searches for lower electronic states (120 atoms): 388 s on one H100.", "DD-r²SCAN relaxation of the perfect supercell, and band edges in the primitive cell, in our DFT code (120 atoms): 12 s on one H200.", "HISS in our DFT code: both charges' relaxations, the points of both curves, and the searches for lower electronic states (120 atoms): 387 s on one H100.", "HISS relaxation of the perfect supercell, and band edges in the primitive cell, in our DFT code (120 atoms): 22 s on one H200.", "r²SCAN in our DFT code: both charges' relaxations, the points of both curves, and the searches for lower electronic states (120 atoms): 1,203 s on 32 vCPUs (AMD EPYC 9755).", "r²SCAN relaxation of the perfect supercell, and band edges in the primitive cell, in our DFT code (120 atoms): 14 s on 32 vCPUs (Intel Xeon)."]}